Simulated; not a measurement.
{"formula": "Zr6CrBi2", "space_group": "P-62m", "property": "electric field gradients and quadrupole couplings", "method": {"name": "r²SCAN", "program": "dft", "known_error": "In our tests on 74 crystals, none a known magnet or with a U, 83 quadrupole couplings lay typically 10% from the measured ones, but small ones can be far off, and in four salts with nearly degenerate d orbitals Fe's Mössbauer splittings were mostly 1.6 to 3 times too large."}, "notes": ["The gradients are for atoms at rest. Vzz is the tensor's principal value of largest size. A coupling is the size of eQVzz/h, for the isotope's tabulated quadrupole moment Q (Stone, IAEA, INDC(NDS)-0833, 2021, and for Bi arXiv:2503.19488). A site's number counts its element's sites in the structure's order. The gradients are calculated with harder PAW data than usual, which can change the gradients at elements other than Bi by about a tenth.", "Spin–orbit coupling is left out, which can move the gradients at and beside Bi. In our tests it moved some heavy elements' by next to nothing, and Bi's in Bi₂Se₃ by over half.", "The gradients are those of the magnetic state, whose order, uneven filling of the orbitals or slight distortion can give a site a gradient or an asymmetry that the structure's symmetry forbids. Where it makes a site's atoms differ, the largest is given. An NQR line leaves out the hyperfine field of that order, which would split it.", "The remaining notes are on the crystal's structure and ground state.", "r²SCAN puts the magnetic metals Cr, Fe and Co too low in energy beside many of their compounds, so one that has been made can seem unstable, most of all where that element is among its competing phases.", "r²SCAN can give a metal moments that are too large, or that the real one lacks, and can choose the wrong order."], "caution": "Some of these results are doubtful; see the notes after them.", "values": {"sites": {"Zr1": {"Vzz_1e21_V_per_m2": -7.14, "asymmetry": 0.66, "isotope": "91Zr", "quadrupole_coupling_size_MHz": 30.4, "highest_NQR_line_MHz": 8.5}, "Zr2": {"Vzz_1e21_V_per_m2": -2.22, "asymmetry": 0.71, "isotope": "91Zr", "quadrupole_coupling_size_MHz": 9.43, "highest_NQR_line_MHz": 2.62}, "Cr": {"Vzz_1e21_V_per_m2": 3.8, "asymmetry": 0.0, "isotope": "53Cr", "quadrupole_coupling_size_MHz": 13.8, "highest_NQR_line_MHz": 6.9}, "Bi": {"Vzz_1e21_V_per_m2": 4.91, "asymmetry": 0.0, "Vzz_axis": "along c", "isotope": "209Bi", "quadrupole_coupling_size_MHz": 50.1, "highest_NQR_line_MHz": 8.34}}}, "structure": {"cell": {"a": 7.868, "c": 3.831}, "sites": [["Zr", "3f", 0.3942, 0, 0], ["Zr", "3g", 0.7606, 0, 0.5], ["Cr", "1a", 0, 0, 0], ["Bi", "2d", "1/3", "2/3", 0.5]], "relaxed_in": "r²SCAN", "starting_structure": "a calculated one from the Open Quantum Materials Database"}, "ground_state": {"method": "r²SCAN", "program": "dft", "energy_above_hull_meV_per_atom": 4, "magnetic_order": "ferromagnetic", "kind_of_order_is_decided_in_this_method": false}, "notes_on_the_results": {"notes": ["By Löwdin's projections, Bi's p orbital along the axis of Vzz holds 1.24 electrons, and the two across it 1.27 each on average. These counts move charge from anions to cations, so they compare only between sites with like neighbours, and to about 0.03 electron. In our tests an imbalance of under 0.2 electron followed the gradient poorly.", "At Zr1, Zr2 and Cr, a coarser mesh of k-points may change the gradient by up to a quarter, or by 0.04 × 10²¹ V/m² where it is small.", "The remaining notes are on the crystal's structure and ground state.", "The magnetic order is undecided, since the lowest states are too close to rank with confidence."]}, "run_times": {"this_property": ["r²SCAN single point with electric field gradients, 2 runs (9 atoms, spin-polarised, 800 eV cutoff): 2.2 min (1,088 k-points) and 3.4 min (2,541 k-points) on 16 vCPUs (AMD EPYC).", "r²SCAN single point (9 atoms, 624 k-points, spin-polarised): 43 s on 16 vCPUs (AMD EPYC).", "Together these used 1.7 vCPU-hours."]}}